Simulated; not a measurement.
{"formula": "Sb8Se9S3", "space_group": "P-1", "property": "point defect", "of": {"defect": "S vacancy", "site": ["S", "2i", 0.1834, 0.9383, 0.1169]}, "method": {"name": "DD-RSH-CAM supercell at one k-point, with the atoms held where r²SCAN+rVV10 left them after a search in PBEsol, and corrected for its size", "program": "VASP 6.6.1, with our DFT code for the band gap and the permittivities, and pydefect 0.10.1 for the correction", "known_error": "Seven anion vacancies' levels were 0.2 eV from measured ones on average."}, "notes": ["Charges from +2 to −2 were calculated, in a supercell of 80 atoms whose images lie 12.6 Å apart. There, at one mean-value k-point, away from Γ, VASP relaxed 16 defect structures with PBEsol, and then, with r²SCAN+rVV10, the best at each charge that the defect held. A relaxation stops, often at its first step in the second functional, once it is predicted to gain under 4 meV more in the first or 8 meV in the second, and that gain is counted. One that runs out of steps may have up to 50 meV left. The size correction (after Kumagai and Oba) uses a static permittivity taken as 12 to 95 by axis. In our DFT code's perturbation theory with r²SCAN a polar vibration is too near zero in frequency to fix the permittivity, and that vibration is taken as real and very soft. Of three sites it is on the one that is lowest at a charge of +2, by 0.30 and 0.34 eV in PBEsol. Its other charges were started only there, and on another site its levels may differ.", "VASP then ran DD-RSH-CAM on six of the defect's structures and on the perfect cell, with the atoms held. Those are the states that were stable in r²SCAN or might become so, and the hybrid hasn't tested any other charge. The valence-band top is the perfect cell's highest level, moved by r²SCAN's step from its k-point to the true top, and the gap of 1.4 eV is DD-RSH-CAM's by our DFT code. These values leave out spin–orbit coupling, which narrows the ground state's gap by 0.05 eV. DD-RSH-CAM's share of exact exchange falls from 100% at short range to 7% at long range, which is the inverse of the crystal's electronic permittivity, and is half way between at 0.4 Å.", "Only the nearest neighbours are listed, so longer bonds may be left out.", "The remaining notes are on the crystal's structure and ground state.", "Without spin–orbit coupling, a narrow gap in r²SCAN+rVV10 of a compound of Sb, Te, Hg or Tl can be too wide as well as too narrow."], "structure": {"cell": {"a": 7.898, "b": 11.54, "c": 12.559, "alpha": 90.37, "beta": 108.2, "gamma": 90.02}, "sites": [["Sb", "2i", 0.0493, 0.0288, 0.3581], ["Sb", "2i", 0.1053, 0.171, 0.9699], ["Sb", "2i", 0.1381, 0.6721, 0.5292], ["Sb", "2i", 0.1985, 0.5413, 0.1464], ["Sb", "2i", 0.3139, 0.4683, 0.8601], ["Sb", "2i", 0.3562, 0.3255, 0.4668], ["Sb", "2i", 0.3852, 0.8298, 0.0282], ["Sb", "2i", 0.4452, 0.9642, 0.6465], ["Se", "2i", 0.0241, 0.306, 0.7915], ["Se", "2i", 0.0596, 0.4459, 0.3689], ["Se", "2i", 0.098, 0.6306, 0.9469], ["Se", "2i", 0.2277, 0.8086, 0.7103], ["Se", "2i", 0.2669, 0.1867, 0.2876], ["Se", "2i", 0.3109, 0.0521, 0.8715], ["Se", "2i", 0.3503, 0.8682, 0.4486], ["Se", "2i", 0.4382, 0.5566, 0.6272], ["Se", "2i", 0.4806, 0.6962, 0.2111], ["S", "2i", 0.1478, 0.1194, 0.5452], ["S", "2i", 0.1834, 0.9383, 0.1169], ["S", "2i", 0.3996, 0.382, 0.0477]], "relaxed_in": "r²SCAN+rVV10", "starting_structure": "an ordered model of a disordered alloy, made by putting other elements into a structure from the Materials Project or the Crystallography Open Database and relaxing it with the learned potential PET-OMat"}, "values": {"host_band_gap_eV": 1.44, "stable_charges": [2, 0, -2], "further_charges_may_be_stable": true, "transition_levels": [{"charges": "+2/0", "above_valence_band_eV": 1.01, "below_conduction_band_eV": 0.43}, {"charges": "0/-2", "above_valence_band_eV": 1.09, "below_conduction_band_eV": 0.35}]}, "ground_state": {"method": "r²SCAN+rVV10", "program": "our DFT code", "energy_above_hull_meV_per_atom": 3, "magnetic_order": "none"}, "notes_on_the_results": {"notes": ["As the Fermi level rises through the gap, the defect's charge goes from +2 to 0, then −2. (+2/0) lies 1.01 eV above the valence-band top and 0.43 eV below the conduction-band bottom. It takes more than one electron at once, but there the charge +1 lies 0.01 eV higher, so near that a negative U isn't shown. (0/−2) lies 1.09 eV above the valence-band top and 0.35 eV below the conduction-band bottom. It takes more than one electron at once, but there the charge −1 lies 0.05 eV higher, so near that a negative U isn't shown.", "Counting from the valence-band top, the study from r²SCAN+rVV10's energies, in HSE06's gap of 1.5 eV, has (+2/0) at 0.85 eV; (0/−2) at 1.04 eV. That puts (+2/0) 0.64 eV and (0/−2) 0.45 eV below HSE06's conduction-band bottom.", "At a charge of +2, its 2 nearest Sb (at first 2.53 Å away) move about 0.5 Å outwards. At a charge of 0, its 2 nearest Sb (at first 2.53 Å away) move about 0.15 Å inwards. At a charge of −2, one Sb atom nearby moves 1.2 Å towards the site, and then has 3 Se at 2.80 to 3.02 Å and 2 Sb at 3.17 to 3.36 Å."]}, "run_times": {"this_property": ["Our DFT code, r²SCAN DFPT permittivity and Born charges with their ground state (40 atoms, 24 k-points, further k-points of its own for the field's response): 11 min on 16 vCPUs (AMD EPYC).", "Our DFT code, RPA@r²SCAN dielectric matrix at one q-point with its ground state (40 atoms, 1 k-point, 4,536 empty bands, 100 eV screening cutoff): 7.5 min on 16 vCPUs (AMD EPYC).", "Our DFT code, DD-RSH-CAM single point (40 atoms, 6 k-points): 6.0 min on 32 vCPUs (AMD EPYC).", "Our DFT code, DD-RSH-CAM's screened stand-in single point with band energies (40 atoms, 6 k-points, bands at 4 k-points): 12 min on 32 vCPUs (AMD EPYC).", "Our DFT code, r²SCAN single point, 2 runs (40 atoms): 44 s (12 k-points) and 79 s (40 k-points) on 4 vCPUs.", "Our DFT code, r²SCAN single point with band energies, 4 runs (40 atoms): from 21 s (20 k-points, bands at 4 k-points) to 71 s (12 k-points, bands at 29 k-points) on 16 vCPUs, summing to 3.0 min.", "Our DFT code, r²SCAN single point with band energies (40 atoms, 12 k-points, bands at 15 k-points): 45 s on 4 vCPUs (AMD EPYC 9R45).", "Our DFT code, HSE06 single point with band energies (40 atoms, 6 k-points, bands at 4 k-points): 9.2 min on 32 vCPUs (AMD EPYC).", "Our DFT code, r²SCAN DFPT Γ-point phonons, permittivity and Born charges with their ground state (40 atoms, 24 k-points, further k-points of its own for the field's response): 30 min on 16 vCPUs (AMD EPYC).", "Our DFT code, r²SCAN DFPT Γ-point phonons with their ground state (40 atoms, 84 k-points): 38 min on 16 vCPUs (AMD EPYC).", "pydefect, finite-size charge corrections, 24 runs: 2 to 7 s each on 4 vCPUs, summing to 71 s.", "Its runs, timed or not, include those on the perfect crystal, and the semilocal search for the defect's structures."]}}